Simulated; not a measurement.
{"step": "CH2OH* → CHOH* + H*", "face": "NbSi₂(10-12)", "about": "Part of a network of reactions for the thermal atomic layer deposition of NbSi2 on itself. The slab was cut from the crystal at rev-vdW-DF2's lattice (a = 4.810, c = 6.607 Å), and is 7.6 Å thick, with its lowest 52% of atoms held and Si outermost. In rev-vdW-DF2 it had the lowest surface energy, by only 1 to 3%, of 24 endings of 6 low-index faces that aren't polar, each in its smallest cell, at chemical potentials midway between those of the film's equilibria with its two neighbouring solids. In rev-vdW-DF2's tests of this slab with Cl, CO and an adatom, a finer k-mesh than the energies' moved an energy of adsorption by up to 0.006 eV (0.5%), a wider cell (where the site was the same) by 0.01 eV (1.0%), and more held layers by 0.03 eV (2.5%), where the percentages are of those energies' mean size.", "method": "Plane-wave PAW DFT in our DFT code. rev-vdW-DF2 made the structures and vibrations, from starts that learned potentials proposed, and r²SCAN+rVV10, optB88-vdW and RPBE are single points on those structures. optB88-vdW is close kin to rev-vdW-DF2, so their agreement shows little, and RPBE has no dispersion, so it binds large fragments too weakly. A star marks what is adsorbed. Each fragment is alone in its cell on a clean face, where a film that grows is crowded and rough. Energies are electronic, with no zero-point energy unless they say so. The slab is Nb27Si60, with its lowest 45 atoms held, in a cell of 1.53 nm² by 22.5 Å, with a dipole correction. Its k-mesh is 2×2 shifted for structures and 3×3 shifted for energies, which are extrapolated from a Gaussian smearing of 0.2 eV. Each energy had a search for lower electronic states. rev-vdW-DF2's also tested for a magnet, and the other methods have spin only where it found one. Wavenumbers are with the slab held still, so by the reduced mass the stretch of a bond to one of its atoms is too low, by up to about half where that atom is much the lighter. Reactants and products are each at their lowest found, and apart, from runs that aren't among those timed here. Atoms count as bonded within 1.22 times the sum of their covalent radii plus 0.1 Å, and hollows of different stacking aren't told apart.", "search": "The learned potential PET-MAD began 18 scans and 40 guesses with the bonds half made, and refined the lowest, which it also tried at 24 other places. Another learned potential climbed from 32 copies of the lowest tops. DFT tried 4 of the lowest paths, and a lower one may exist. Moves between sites and conformers are taken to be faster than the step. One calculator jumped between all these structures, which is the likely cause of any warning on its trajectory's energy.", "known_errors": ["Against 15 barriers of small molecules on Ru, Rh, Ir and NiAl, derived from measurements (three are those of functionals that match molecular beams, one of them RPBE), the mean absolute error was 0.41 eV (46% of the mean size) in rev-vdW-DF2, 0.50 (55%) in r²SCAN+rVV10, 0.35 (39%) in optB88-vdW and 0.16 (18%) in RPBE. On average rev-vdW-DF2 put the 7 from the gas 0.56 eV (77%) too low, the 5 splittings on the surface 0.29 eV (31%) too low and the 3 recombinations 0.28 eV (22%) too high. In rev-vdW-DF2, 29 differences between them of over 0.2 eV (0.87 on average) were 58% off, and 86% had the right sign. So rev-vdW-DF2 missed our pass mark (0.2 eV and 25%, with differences under 50% off and 85% right in sign). RPBE met it. Trends between faces are barely tested. No measured case had a halogen, a precursor or a large ligand, or was on Mo or a silicide.", "A random 162 steps were searched again on PET-MAD alone, about three times as hard and from another seed. In rev-vdW-DF2 its top was over 0.1 eV lower (about 14% of a typical barrier) in 24, and that much higher in 11. Only 10 of the lower ones were converged saddles that lead to the products, and those were at most 0.5 eV lower.", "As a test of the program alone, VASP made r²SCAN+rVV10 single points on the same structures for 1099 steps of smaller fragments without spin. Its barriers differed from our DFT code's by a mean 0.004 eV (0.6% of their mean size), and by at most 0.03."], "outcome": "The top is a saddle that was converged on DFT's forces, with a negative curvature along its mode. DFT relaxations from its two sides gave the structures before and after it. Those could stop at 0.05 eV/Å, so either may be a shelf and no true minimum.", "top_above_the_reactants_eV": {"rev-vdW-DF2": 1.1, "r²SCAN+rVV10": 1.11, "optB88-vdW": 1.2, "RPBE": 0.96, "range": "0.24 eV, 22% of their mean size (0.10 eV without RPBE)"}, "reaction_energy_eV": {"rev-vdW-DF2": 0.3, "r²SCAN+rVV10": 0.33, "optB88-vdW": 0.31, "RPBE": 0.46, "range": "0.16 eV, 46% of their mean size (0.03 eV without RPBE)", "signs": "agree"}, "rates": {"about": "By transition-state theory, at kT/h over the highest in free energy of the top and the two sides, with no tunnelling, diffusion or count of equivalent paths. Where two fragments meet, a constant is per site, and is to be multiplied by both coverages. The adsorbate's atoms vibrate harmonically on a rigid slab, with imaginary modes and those under 50 cm⁻¹ raised to that, which understates the entropy of what is loosely bound.", "°C": [200, 300, 400], "forward": {"rev-vdW-DF2_zero_point_change_to_the_top_eV": -0.17, "rev-vdW-DF2_prefactor_over_the_top_at_300_°C_per_s": "1.8e+13", "log10_rate_constant_per_s": {"rev-vdW-DF2": [3.3, 5.1, 6.4], "r²SCAN+rVV10": [3.2, 5.0, 6.3], "optB88-vdW": [2.2, 4.2, 5.6], "RPBE": [4.7, 6.3, 7.4], "range": [2.5, 2.1, 1.8], "range_without_RPBE": [1.1, 0.9, 0.8]}}, "backward": {"rev-vdW-DF2_zero_point_change_to_the_top_eV": -0.02, "rev-vdW-DF2_prefactor_over_the_top_at_300_°C_per_s": "3.8e+13", "log10_rate_constant_per_s": {"rev-vdW-DF2": [5.3, 6.8, 7.9], "r²SCAN+rVV10": [5.5, 7.0, 8.0], "optB88-vdW": [4.3, 6.0, 7.2], "RPBE": [8.4, 9.4, 10.1], "range": [4.1, 3.4, 2.9], "range_without_RPBE": [1.2, 1.0, 0.8]}}}, "in_rev-vdW-DF2": {"apart": {"CH2OH*": "C to 1 Si; O to 1 Nb", "CHOH*": "C to 2 Nb and 1 Si; O to 1 Nb", "H*": "H to 1 Nb and 1 Si"}, "along_the_path": {"before": {"eV_against_the_top_on_the_structures_mesh": -0.61, "parting_C1–H2_Å": 1.15, "bonded": "C to 1 Nb and 1 Si; H to 1 Nb"}, "top": {"eV_against_the_top_on_the_structures_mesh": 0.0, "parting_C1–H2_Å": 1.69, "bonded": "C to 1 Nb and 1 Si; H to 1 Nb"}, "after": {"eV_against_the_top_on_the_structures_mesh": -0.42, "parting_C1–H2_Å": 2.59, "bonded": "C to 1 Nb and 1 Si; H to 1 Nb and 1 Si"}}, "at_the_top": {"bonds_to_the_slab_Å": {"C1–Si(s)": [1.88], "C1–Nb(s)": [2.52], "H2–Nb(s)": [1.89]}, "own_bonds_Å": {"C1–H3": 1.1, "C1–O4": 1.38, "O4–H5": 0.98}, "bader_charge_e": -0.94, "bader_charges_e": {"C1": -0.3, "H2": -0.19, "H3": 0.07, "O4": -1.05, "H5": 0.54}, "work_function_eV": {"clean": 4.98, "with_it": 4.98}, "d_band_centre_of_the_bonded_atoms_when_clean_eV": 0.64, "largest_move_of_a_slab_atom_Å": 0.25, "wavenumbers_cm-1": "992i 81 133 276 312 390 547 700 927 1058 1177 1347 1533 2990 3509", "structure_Å": "C1 0.00 0.00 1.36; H2 -1.57 0.47 0.97; H3 -0.59 -0.62 2.05; O4 0.80 0.84 2.12; H5 1.43 1.30 1.53; Nb(s) -0.95 1.03 -0.73; Si(s) 0.61 -1.04 -0.08"}}, "notes_on_the_results": {"doubts": ["CHOH* moves an atom of the slab by 1.11 Å, so it doesn't simply lie on the face as that was cut."]}, "run_times": ["a search for a fragment's poses with the learned potential PET-MAD (92 atoms): 137 s on 16 vCPUs (AMD EPYC).", "a search for a step's saddles with the learned potential PET-MAD (92 atoms): 972 s on 16 vCPUs (AMD EPYC).", "rev-vdW-DF2 search for a saddle and its ends in our DFT code, with the learned potential PET-MAD choosing the steps, 2 runs (92 atoms): 270 to 736 s each on 16 vCPUs (AMD EPYC).", "rev-vdW-DF2 relaxation of a slab in our DFT code (87 atoms): 33 s on 16 vCPUs (AMD EPYC).", "rev-vdW-DF2 single point on a slab in our DFT code, with a search for lower electronic states, 3 runs (87 to 92 atoms): 16 to 177 s each on 16 vCPUs (AMD EPYC).", "r²SCAN+rVV10 single point on a slab in our DFT code, with a search for lower electronic states, 2 runs (87 to 92 atoms): 126 to 131 s each on 16 vCPUs (AMD EPYC).", "optB88-vdW single point on a slab in our DFT code, with a search for lower electronic states, 2 runs (87 to 92 atoms): 36 to 66 s each on 16 vCPUs (AMD EPYC, Intel Xeon).", "RPBE single point on a slab in our DFT code, with a search for lower electronic states, 2 runs (87 to 92 atoms): 31 to 33 s each on 16 vCPUs (AMD EPYC).", "searches for saddles and their ends with a learned potential, and not DFT (92 atoms): 26 s on one shared H100.", "rev-vdW-DF2 force constants of an adsorbate by finite differences in our DFT code (92 atoms): 435 s on 16 vCPUs (AMD EPYC)."]}